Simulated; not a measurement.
{"series": "The ions of IrFClₙ, in the gas", "what_changes": "the number of Cl ligands, n", "about": "These values are gathered from the members' own records, and the series may have further members that aren't given here. A pair of members is compared in the methods that have both. The methods disagree on it if two put it in opposite orders, each by more than any stated margin, and it's otherwise too close to tell if one is within that margin. Signs are counted likewise. A percentage is null where the mean size is within the margin. Agreement between methods doesn't show that they're right.", "quantities": [{"quantity": "the vertical ionisation energy, in eV", "methods_and_checks": ["Single points in PySCF, in a triple-zeta basis with diffuse functions (quadruple zeta for CCSD(T)), on ωB97X-D3(BJ) structures, with a shared spin–orbit shift and, unless the value is vertical, zero-point energy. A member may never have been made. The check that follows covers only the members that are marked as within it. On 24 measured vertical ionisation energies of transition metals' compounds (d⁰ and d¹⁰ halides and oxides, metallocenes and two carbonyls), ωB97M-V is off by a mean of 0.22 eV (2.3%), which passes the limit of 5% that was set beforehand, as do its trends."], "members": [{"member": "IrF", "note": "The spin–orbit shift, which is only rough for a transition metal's ions, is 0.11 eV for this value.", "ωB97M-V": 9.39, "PBE0-D3(BJ)": 9.39, "r²SCAN-D4": 9.54, "B2GP-PLYP-D3(BJ)": 9.47, "CCSD(T)": 9.4}, {"member": "IrFCl", "ωB97M-V": 10.33, "PBE0-D3(BJ)": 10.07, "r²SCAN-D4": 10.01, "B2GP-PLYP-D3(BJ)": 10.2, "CCSD(T)": 10.24}, {"member": "IrFCl2", "ωB97M-V": 10.23, "PBE0-D3(BJ)": 10.01, "r²SCAN-D4": 9.75, "B2GP-PLYP-D3(BJ)": 9.98, "CCSD(T)": 10.11}, {"member": "IrFCl3", "note": "The spin–orbit shift, which is only rough for a transition metal's ions, is 0.32 eV for this value. In ωB97M-V, IrFCl3⁺ at the neutral's structure is a mixture of spins (⟨S²⟩ is 2.50, against 2.00 for a pure triplet), and no energy is corrected for that. Its own record has more doubts.", "ωB97M-V": 10.95, "PBE0-D3(BJ)": 10.68, "r²SCAN-D4": 10.3, "B2GP-PLYP-D3(BJ)": 10.95, "CCSD(T)": 10.8}], "agreement": {"margin": 0.05, "all methods": {"on_each_member's_sign": {"agree": 4, "disagree": 0}, "on_each_pair's_order": {"agree": 6, "disagree": 0}}, "PBE0-D3(BJ) against ωB97M-V": {"on_each_member's_sign": {"agree": 4, "disagree": 0}, "on_each_pair's_order": {"agree": 6, "disagree": 0}, "mean_difference": -0.188, "mean_absolute_difference_as_percent_of_the_mean_size": 1.8, "mean_absolute_difference_in_changes_between_members_as_percent_of_their_mean_size": 17.8}, "r²SCAN-D4 against ωB97M-V": {"on_each_member's_sign": {"agree": 4, "disagree": 0}, "on_each_pair's_order": {"agree": 6, "disagree": 0}, "mean_difference": -0.325, "mean_absolute_difference_as_percent_of_the_mean_size": 3.9, "mean_absolute_difference_in_changes_between_members_as_percent_of_their_mean_size": 53.6}, "B2GP-PLYP-D3(BJ) against ωB97M-V": {"on_each_member's_sign": {"agree": 4, "disagree": 0}, "on_each_pair's_order": {"agree": 6, "disagree": 0}, "mean_difference": -0.075, "mean_absolute_difference_as_percent_of_the_mean_size": 1.1, "mean_absolute_difference_in_changes_between_members_as_percent_of_their_mean_size": 23.4}, "CCSD(T) against ωB97M-V": {"on_each_member's_sign": {"agree": 4, "disagree": 0}, "on_each_pair's_order": {"agree": 6, "disagree": 0}, "mean_difference": -0.0875, "mean_absolute_difference_as_percent_of_the_mean_size": 0.9, "mean_absolute_difference_in_changes_between_members_as_percent_of_their_mean_size": 10.7}}}, {"quantity": "the adiabatic ionisation energy, in eV", "methods_and_checks": ["Single points in PySCF, in a triple-zeta basis with diffuse functions (quadruple zeta for CCSD(T)), on ωB97X-D3(BJ) structures, with a shared spin–orbit shift and, unless the value is vertical, zero-point energy. A member may never have been made. Each ion has the lowest form that any start reached. Other isomers weren't searched for, and may lie lower. The check that follows covers only the members that are marked as within it. On 23 measured adiabatic ionisation energies of transition metals' compounds (small oxides, carbonyls, Cp compounds and three monofluorides), ωB97M-V is off by a mean of 0.22 eV (2.9%), which passes the limit of 5% that was set beforehand, as do its trends."], "members": [{"member": "IrF", "note": "The spin–orbit shift, which is only rough for a transition metal's ions, is 0.12 eV for this value.", "ωB97M-V": 9.34, "PBE0-D3(BJ)": 9.34, "r²SCAN-D4": 9.49, "B2GP-PLYP-D3(BJ)": 9.43, "CCSD(T)": 9.38}, {"member": "IrFCl", "ωB97M-V": 10.28, "PBE0-D3(BJ)": 10.02, "r²SCAN-D4": 9.97, "B2GP-PLYP-D3(BJ)": 10.16, "CCSD(T)": 10.21}, {"member": "IrFCl2", "note": "The methods disagree on the spin of IrFCl2⁺: the quartet is lower in r²SCAN-D4, by up to 0.03 eV. The relaxed IrFCl2⁺ is taken as the doublet in every method.", "ωB97M-V": 9.94, "PBE0-D3(BJ)": 9.76, "r²SCAN-D4": 9.55, "B2GP-PLYP-D3(BJ)": 9.67, "CCSD(T)": 9.82}, {"member": "IrFCl3", "ωB97M-V": 10.03, "PBE0-D3(BJ)": 9.96, "r²SCAN-D4": 9.9, "B2GP-PLYP-D3(BJ)": 9.79, "CCSD(T)": 9.99}], "agreement": {"margin": 0.05, "all methods": {"on_each_member's_sign": {"agree": 4, "disagree": 0}, "on_each_pair's_order": {"agree": 6, "disagree": 0}}, "PBE0-D3(BJ) against ωB97M-V": {"on_each_member's_sign": {"agree": 4, "disagree": 0}, "on_each_pair's_order": {"agree": 6, "disagree": 0}, "mean_difference": -0.127, "mean_absolute_difference_as_percent_of_the_mean_size": 1.3, "mean_absolute_difference_in_changes_between_members_as_percent_of_their_mean_size": 30.6}, "r²SCAN-D4 against ωB97M-V": {"on_each_member's_sign": {"agree": 4, "disagree": 0}, "on_each_pair's_order": {"agree": 6, "disagree": 0}, "mean_difference": -0.17, "mean_absolute_difference_as_percent_of_the_mean_size": 2.5, "mean_absolute_difference_in_changes_between_members_as_percent_of_their_mean_size": 61.9}, "B2GP-PLYP-D3(BJ) against ωB97M-V": {"on_each_member's_sign": {"agree": 4, "disagree": 0}, "on_each_pair's_order": {"agree": 6, "disagree": 0}, "mean_difference": -0.135, "mean_absolute_difference_as_percent_of_the_mean_size": 1.8, "mean_absolute_difference_in_changes_between_members_as_percent_of_their_mean_size": 41.2}, "CCSD(T) against ωB97M-V": {"on_each_member's_sign": {"agree": 4, "disagree": 0}, "on_each_pair's_order": {"agree": 6, "disagree": 0}, "mean_difference": -0.0475, "mean_absolute_difference_as_percent_of_the_mean_size": 0.7, "mean_absolute_difference_in_changes_between_members_as_percent_of_their_mean_size": 17.5}}}, {"quantity": "the adiabatic electron affinity, in eV", "methods_and_checks": ["Single points in PySCF, in a triple-zeta basis with diffuse functions (quadruple zeta for CCSD(T)), on ωB97X-D3(BJ) structures, with a shared spin–orbit shift and, unless the value is vertical, zero-point energy. A member may never have been made. Each ion has the lowest form that any start reached. Other isomers weren't searched for, and may lie lower. The check that follows covers only the members that are marked as within it. On 36 measured adiabatic electron affinities of transition metals' compounds (mostly oxides and carbonyls, with only two halides), ωB97M-V is off by a mean of 0.20 eV (9.8%), which passes the limit of 12% that was set beforehand, as do its trends."], "members": [{"member": "IrF", "note": "The spin–orbit shift, which is only rough for a transition metal's ions, is 0.40 eV for this value.", "ωB97M-V": 1.61, "PBE0-D3(BJ)": 1.73, "r²SCAN-D4": 1.78, "B2GP-PLYP-D3(BJ)": 1.75, "CCSD(T)": 1.91}, {"member": "IrFCl", "ωB97M-V": 2.77, "PBE0-D3(BJ)": 2.73, "r²SCAN-D4": 2.68, "B2GP-PLYP-D3(BJ)": 2.84, "CCSD(T)": 2.86}, {"member": "IrFCl2", "ωB97M-V": 3.4, "PBE0-D3(BJ)": 3.15, "r²SCAN-D4": 2.99, "B2GP-PLYP-D3(BJ)": 3.27, "CCSD(T)": 3.34}, {"member": "IrFCl3", "ωB97M-V": 4.7, "PBE0-D3(BJ)": 4.3, "r²SCAN-D4": 4.02, "B2GP-PLYP-D3(BJ)": 4.39, "CCSD(T)": 4.54}], "agreement": {"margin": 0.05, "all methods": {"on_each_member's_sign": {"agree": 4, "disagree": 0}, "on_each_pair's_order": {"agree": 6, "disagree": 0}}, "PBE0-D3(BJ) against ωB97M-V": {"on_each_member's_sign": {"agree": 4, "disagree": 0}, "on_each_pair's_order": {"agree": 6, "disagree": 0}, "mean_difference": -0.143, "mean_absolute_difference_as_percent_of_the_mean_size": 6.5, "mean_absolute_difference_in_changes_between_members_as_percent_of_their_mean_size": 17.9}, "r²SCAN-D4 against ωB97M-V": {"on_each_member's_sign": {"agree": 4, "disagree": 0}, "on_each_pair's_order": {"agree": 6, "disagree": 0}, "mean_difference": -0.253, "mean_absolute_difference_as_percent_of_the_mean_size": 10.8, "mean_absolute_difference_in_changes_between_members_as_percent_of_their_mean_size": 29.0}, "B2GP-PLYP-D3(BJ) against ωB97M-V": {"on_each_member's_sign": {"agree": 4, "disagree": 0}, "on_each_pair's_order": {"agree": 6, "disagree": 0}, "mean_difference": -0.0575, "mean_absolute_difference_as_percent_of_the_mean_size": 5.2, "mean_absolute_difference_in_changes_between_members_as_percent_of_their_mean_size": 15.7}, "CCSD(T) against ωB97M-V": {"on_each_member's_sign": {"agree": 4, "disagree": 0}, "on_each_pair's_order": {"agree": 6, "disagree": 0}, "mean_difference": 0.0425, "mean_absolute_difference_as_percent_of_the_mean_size": 4.9, "mean_absolute_difference_in_changes_between_members_as_percent_of_their_mean_size": 15.5}}}, {"quantity": "the peak of the total cross section for ionisation by electrons, in Å²", "methods_and_checks": ["The binary-encounter-Bethe (BEB) model, on PySCF's Hartree–Fock orbitals with its threshold moved to DFT's ionisation energy, or on G₀W₀'s levels from ωB97X-D3(BJ). Both have core potentials beyond Ne. On 1 measured peak cross section of a transition metal's compound, BEB on Hartree–Fock's levels is off by 0.30 Å² (2.0%), but that is too few to judge."], "members": [{"member": "IrF", "BEB on Hartree–Fock's levels": 6.44, "BEB on G₀W₀'s levels": 8.24}, {"member": "IrFCl", "BEB on Hartree–Fock's levels": 8.4, "BEB on G₀W₀'s levels": 10.0}, {"member": "IrFCl2", "BEB on Hartree–Fock's levels": 11.1, "BEB on G₀W₀'s levels": 13.5}, {"member": "IrFCl3", "BEB on Hartree–Fock's levels": 13.4, "BEB on G₀W₀'s levels": 16.3}], "agreement": {"BEB on G₀W₀'s levels against BEB on Hartree–Fock's levels": {"on_each_member's_sign": {"agree": 4, "disagree": 0}, "on_each_pair's_order": {"agree": 6, "disagree": 0}, "mean_difference": 2.17, "mean_absolute_difference_as_percent_of_the_mean_size": 22.1, "mean_absolute_difference_in_changes_between_members_as_percent_of_their_mean_size": 19.1}}}, {"quantity": "the mean static electronic polarisability, in Å³", "methods_and_checks": ["ωB97M-V without its VV10 term, in PySCF, with all electrons in x2c-TZVPPall and diffuse functions. The polarisability is the electronic part alone, from the dipole in small static fields. The check that follows covers only the members that are marked as within it. On 16 measured polarisabilities (of hydrides, halides, three metallocenes and OsO4), ωB97M-V is off by a mean of 0.31 Å³ (3.6%), which passes the limit of 6% that was set beforehand, as do its trends."], "members": [{"member": "IrF", "ωB97M-V": 6.17}, {"member": "IrFCl", "ωB97M-V": 7.59}, {"member": "IrFCl2", "ωB97M-V": 10.1}, {"member": "IrFCl3", "ωB97M-V": 14.0}]}]}